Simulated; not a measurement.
{"material": "Fe(110) on ReO₃(110) (rhenium trioxide structure)", "family": "metal films on metallic oxides", "design": {"metal": "Fe(110)", "substrate": "ReO3(110)"}, "interface": "Fe(110) on ReO₃(110) (rhenium trioxide structure)", "metal_structure": "bcc", "model": "A clean film on a clean face, at 0 K. It is strained to a common cell with at least six of its atoms to a layer, and never to a smaller one or a multiple of that, even where the two lattices match, so it usually meets the face at many different sites. The work of adhesion is the work to part them, or twice the metal's surface energy if that is less. The contact angle follows from it by the Young–Dupré equation.", "method": "r²SCAN+rVV10 with PAW at 450 eV, in the DFT code. The learned potential PET-MAD searched for the face's reconstruction and the film's placing, and DFT relaxed the lowest that it found, with the ceramic's lower half held and the film's outer layers rigid. There is no dipole correction. The ceramic's surface energy is that of the lowest reconstruction that PET-MAD found in short searches of the face's smallest cell and of larger ones, by r²SCAN+rVV10, with its own PAW datasets and a smooth cutoff centred on 540 eV. It was relaxed on the slab's top, and the underside's share was taken off, so that the value is for a slab with it on both faces. A longer search might lower it. Each material's crystal, the ceramic's surface energy, the metal's and an insulator's band edges were calculated once beforehand, and aren't among this design's timed runs. The crystals and edges are from the DFT code, and a surface energy whose method isn't given above is from the DFT code.", "check_against_measurements": {"summary": "No measurement of wetting was found for these crystals, so the values are unchecked. On insulating oxides and halides, the same method's changes were 0.73 J/m² off, against 0.84 for predicting none.", "properties": {}}, "known_limit": "There is no Hubbard U, and no spin unless the metal is a magnet, so the oxide's metal ions at the cut face may be poorly described.", "warnings": ["This face is polar, so half of its outermost plane was moved to the slab's other side. A real one may be compensated otherwise.", "PET-MAD has no spin and distorts iron films, so this placing is little better than random. A defect left in the film can lower the work by about 0.25 J/m².", "The pair was screened for reactions by a potential with no spin, which can miss this metal's."], "caution": "Some of these results are doubtful; see the notes after them.", "work_of_adhesion_J_per_m2": null, "work_to_part_J_per_m2": null, "work_to_part_before_sides_relax_J_per_m2": null, "work_to_part_by_PET_MAD_J_per_m2": null, "given_back_as_sides_relax_J_per_m2": null, "contact_angle_degrees": null, "metal_surface_energy_J_per_m2": 2.84, "ceramic_surface_energy_mean_of_both_faces_J_per_m2": 0.85, "first_layer_above_highest_ceramic_atom_angstrom": 1.14, "first_layer_to_nearest_ceramic_atom": {"Fe–O": {"least_angstrom": 1.83, "mean_angstrom": 2.06, "film_atoms": 14, "film_atoms_near_the_least": 13, "near_means_within_angstrom": 0.35}, "Fe–Re": {"least_angstrom": 2.52, "mean_angstrom": 2.9, "film_atoms": 14, "film_atoms_near_the_least": 7, "near_means_within_angstrom": 0.35}}, "in_the_top_angstrom_of_a_cell_of_the_bare_face": "1 O, for the reconstruction under the film", "area_angstrom2": 79.1, "film_principal_strains": [0.0384, -0.0552], "angle_as_laid_between_film_shortest_in_plane_bond_and_face_shortest_repeat_degrees": 49.7, "k_mesh": [3, 3, 1], "crystals": ["ReO₃ is indexed in Pm-3m, with a = 3.740 Å, as DFT relaxed it. It started from the Crystallography Open Database's entry 1010031, which PET-MAD relaxed first."], "structure_relaxed_by_PET_MAD": {"cell_angstrom": [[-5.29, 7.481, 0.0], [-5.29, -7.481, 0.0], [0.0, 0.0, 28.407]], "elements": ["O", "O", "O", "O", "Re", "Re", "Re", "Re", "O", "O", "O", "O", "O", "O", "O", "O", "O", "O", "O", "O", "Re", "Re", "Re", "Re", "O", "O", "O", "O", "O", "O", "O", "O", "O", "O", "O", "O", "Re", "Re", "Re", "Re", "O", "O", "O", "O", "O", "O", "O", "O", "O", "O", "O", "O", "Re", "Re", "Re", "Re", "O", "O", "O", "O", "O", "O", "O", "O", "Fe", "Fe", "Fe", "Fe", "Fe", "Fe", "Fe", "Fe", "Fe", "Fe", "Fe", "Fe", "Fe", "Fe", "Fe", "Fe", "Fe", "Fe", "Fe", "Fe", "Fe", "Fe", "Fe", "Fe", "Fe", "Fe", "Fe", "Fe", "Fe", "Fe", "Fe", "Fe", "Fe", "Fe", "Fe", "Fe", "Fe", "Fe", "Fe", "Fe", "Fe", "Fe", "Fe", "Fe", "Fe", "Fe", "Fe", "Fe", "Fe", "Fe", "Fe", "Fe", "Fe", "Fe", "Fe", "Fe"], "positions_angstrom": [[-5.312, 3.742, 5.5], [-5.312, 0.001, 5.5], [-0.023, 0.001, 5.5], [-5.312, -3.739, 5.5], [-5.28, -3.743, 7.196], [-10.569, -0.003, 7.196], [-5.28, -0.003, 7.196], [-5.28, 3.738, 7.196], [-5.279, -1.871, 7.261], [-5.279, -5.611, 7.261], [-5.279, 1.87, 7.261], [-5.279, 5.61, 7.261], [-3.839, 3.74, 8.269], [-3.839, 0.0, 8.269], [-9.129, 0.0, 8.269], [-3.839, -3.74, 8.269], [-6.673, -3.74, 8.324], [-1.383, 0.0, 8.324], [-6.673, 0.0, 8.324], [-6.673, 3.741, 8.324], [-7.932, -3.74, 9.772], [-2.642, 0.0, 9.772], [-7.932, 0.0, 9.772], [-7.932, 3.741, 9.772], [-7.936, -1.87, 9.753], [-2.646, 1.87, 9.753], [-7.936, 1.87, 9.753], [-2.646, -1.87, 9.753], [-6.612, -3.74, 11.059], [-1.322, -0.0, 11.059], [-6.612, -0.0, 11.059], [-6.612, 3.74, 11.059], [-3.967, 3.74, 11.059], [-3.967, 0.0, 11.059], [-9.257, 0.0, 11.059], [-3.967, -3.74, 11.059], [-5.304, -3.748, 12.411], [-0.004, -0.011, 12.416], [-5.25, -0.013, 12.378], [-5.278, 3.749, 12.382], [-5.164, -1.881, 12.379], [-5.444, -5.619, 12.436], [-5.411, 1.872, 12.441], [-5.156, 5.622, 12.369], [-3.901, 3.626, 13.662], [-3.828, 0.133, 13.58], [-9.206, 0.163, 13.695], [-4.017, -3.938, 13.772], [-6.553, -3.534, 13.822], [-1.254, -0.21, 13.883], [-6.465, -0.231, 13.816], [-6.63, 4.06, 13.654], [-2.645, 3.811, 15.033], [-2.688, 0.054, 15.043], [-7.831, 0.186, 14.939], [-2.645, -3.632, 14.95], [-8.239, -1.775, 15.156], [-2.168, 1.897, 15.213], [-7.427, 1.98, 14.745], [-3.387, -1.854, 15.236], [-9.61, -4.186, 16.165], [-4.565, 0.491, 16.022], [-9.214, 1.058, 16.231], [-6.49, 4.81, 16.132], [-7.275, 3.558, 17.26], [-5.316, 1.902, 17.116], [-3.396, 0.258, 17.385], [-6.813, 6.407, 17.097], [-7.633, 0.935, 17.268], [-5.736, -0.564, 17.104], [-3.926, -2.367, 17.005], [-10.018, -0.222, 17.236], [-7.961, -1.676, 17.031], [-6.071, -3.341, 17.206], [-9.552, 2.703, 17.09], [-4.984, 4.709, 17.2], [-8.261, -4.224, 17.395], [-6.681, -5.973, 17.011], [-6.42, 4.902, 19.076], [-4.593, 3.268, 19.085], [-2.646, 1.674, 19.04], [-0.82, 0.114, 19.039], [-6.786, 2.183, 19.05], [-4.987, 0.567, 19.084], [-3.017, -1.19, 19.042], [-9.136, 1.162, 19.074], [-7.2, -0.5, 19.022], [-5.287, -2.005, 18.987], [-3.466, -3.676, 19.021], [-9.435, -1.568, 19.025], [-7.503, -2.98, 19.066], [-5.72, -4.81, 18.993], [-7.337, 3.634, 20.888], [-5.448, 2.031, 20.888], [-3.559, 0.428, 20.888], [-6.959, 6.306, 20.888], [-7.715, 0.963, 20.888], [-5.826, -0.64, 20.888], [-3.937, -2.243, 20.888], [-9.982, -0.106, 20.888], [-8.093, -1.709, 20.888], [-6.204, -3.312, 20.888], [-9.604, 2.566, 20.888], [-5.07, 4.703, 20.888], [-8.471, -4.38, 20.888], [-6.581, -5.984, 20.888], [-7.148, 4.97, 22.907], [-5.259, 3.367, 22.907], [-3.37, 1.764, 22.907], [-1.481, 0.161, 22.907], [-7.526, 2.299, 22.907], [-5.637, 0.696, 22.907], [-3.748, -0.907, 22.907], [-9.793, 1.23, 22.907], [-7.904, -0.373, 22.907], [-6.015, -1.976, 22.907], [-4.126, -3.579, 22.907], [-10.171, -1.442, 22.907], [-8.282, -3.045, 22.907], [-6.392, -4.648, 22.907]]}, "structure_relaxed_by_DFT": {"cell_angstrom": [[-5.29, 7.481, 0.0], [-5.29, -7.481, 0.0], [0.0, 0.0, 28.407]], "elements": ["O", "O", "O", "O", "Re", "Re", "Re", "Re", "O", "O", "O", "O", "O", "O", "O", "O", "O", "O", "O", "O", "Re", "Re", "Re", "Re", "O", "O", "O", "O", "O", "O", "O", "O", "O", "O", "O", "O", "Re", "Re", "Re", "Re", "O", "O", "O", "O", "O", "O", "O", "O", "O", "O", "O", "O", "Re", "Re", "Re", "Re", "O", "O", "O", "O", "O", "O", "O", "O", "Fe", "Fe", "Fe", "Fe", "Fe", "Fe", "Fe", "Fe", "Fe", "Fe", "Fe", "Fe", "Fe", "Fe", "Fe", "Fe", "Fe", "Fe", "Fe", "Fe", "Fe", "Fe", "Fe", "Fe", "Fe", "Fe", "Fe", "Fe", "Fe", "Fe", "Fe", "Fe", "Fe", "Fe", "Fe", "Fe", "Fe", "Fe", "Fe", "Fe", "Fe", "Fe", "Fe", "Fe", "Fe", "Fe", "Fe", "Fe", "Fe", "Fe", "Fe", "Fe", "Fe", "Fe", "Fe", "Fe"], "positions_angstrom": [[-5.312, 3.742, 5.5], [-5.312, 0.001, 5.5], [-0.023, 0.001, 5.5], [-5.312, -3.739, 5.5], [-5.28, -3.743, 7.196], [-10.569, -0.003, 7.196], [-5.28, -0.003, 7.196], [-5.28, 3.738, 7.196], [-5.279, -1.871, 7.261], [-5.279, -5.611, 7.261], [-5.279, 1.87, 7.261], [-5.279, 5.61, 7.261], [-3.839, 3.74, 8.269], [-3.839, 0.0, 8.269], [-9.129, 0.0, 8.269], [-3.839, -3.74, 8.269], [-6.673, -3.74, 8.324], [-1.383, 0.0, 8.324], [-6.673, 0.0, 8.324], [-6.673, 3.741, 8.324], [-7.932, -3.74, 9.772], [-2.642, 0.0, 9.772], [-7.932, 0.0, 9.772], [-7.932, 3.741, 9.772], [-7.936, -1.87, 9.753], [-2.646, 1.87, 9.753], [-7.936, 1.87, 9.753], [-2.646, -1.87, 9.753], [-6.612, -3.74, 11.059], [-1.322, 0.0, 11.059], [-6.612, 0.0, 11.059], [-6.612, 3.74, 11.059], [-3.967, 3.74, 11.059], [-3.967, 0.0, 11.059], [-9.257, 0.0, 11.059], [-3.967, -3.74, 11.059], [-5.264, -3.744, 12.404], [-0.016, -0.009, 12.403], [-5.282, -0.003, 12.393], [-5.264, 3.733, 12.374], [-5.185, -1.865, 12.4], [-5.41, -5.606, 12.429], [-5.367, 1.872, 12.392], [-5.211, 5.612, 12.394], [-3.822, 3.682, 13.583], [-3.842, 0.149, 13.55], [-9.195, 0.165, 13.646], [-3.935, -3.91, 13.786], [-6.482, -3.504, 13.835], [-1.265, -0.158, 13.854], [-6.532, -0.084, 13.837], [-6.581, 3.85, 13.716], [-2.6, 3.875, 14.966], [-2.699, 0.162, 14.996], [-7.951, 0.267, 14.975], [-2.601, -3.437, 14.957], [-8.209, -1.747, 15.111], [-2.182, 1.962, 15.065], [-7.207, 1.979, 15.347], [-3.408, -1.762, 15.189], [-9.48, -4.005, 16.073], [-4.403, 0.612, 16.018], [-9.538, 1.295, 15.929], [-6.451, 4.989, 16.041], [-7.125, 3.87, 17.407], [-5.145, 2.211, 17.2], [-3.201, 0.637, 17.449], [-6.698, 6.555, 17.187], [-7.432, 1.255, 17.236], [-5.617, -0.385, 17.186], [-3.752, -2.047, 17.13], [-9.767, 0.1, 17.301], [-7.836, -1.424, 17.006], [-5.97, -3.061, 17.238], [-9.362, 2.845, 17.114], [-4.818, 4.943, 17.241], [-8.134, -4.135, 17.421], [-6.406, -5.73, 16.914], [-6.932, 5.227, 19.33], [-5.046, 3.599, 19.308], [-3.162, 2.012, 19.376], [-1.262, 0.424, 19.246], [-7.321, 2.511, 19.332], [-5.423, 0.916, 19.297], [-3.543, -0.71, 19.328], [-9.58, 1.482, 19.279], [-7.699, -0.142, 19.244], [-5.803, -1.737, 19.27], [-3.912, -3.35, 19.256], [-9.97, -1.202, 19.307], [-8.059, -2.754, 19.303], [-6.182, -4.421, 19.253], [-7.141, 3.875, 21.355], [-5.252, 2.272, 21.355], [-3.363, 0.669, 21.355], [-6.764, 6.547, 21.355], [-7.519, 1.204, 21.355], [-5.63, -0.399, 21.355], [-3.741, -2.002, 21.355], [-9.786, 0.135, 21.355], [-7.897, -1.468, 21.355], [-6.008, -3.071, 21.355], [-9.408, 2.807, 21.355], [-4.874, 4.944, 21.355], [-8.275, -4.14, 21.355], [-6.386, -5.743, 21.355], [-6.952, 5.211, 23.374], [-5.063, 3.608, 23.374], [-3.174, 2.005, 23.374], [-1.285, 0.402, 23.374], [-7.33, 2.539, 23.374], [-5.441, 0.936, 23.374], [-3.552, -0.667, 23.374], [-9.597, 1.471, 23.374], [-7.708, -0.132, 23.374], [-5.819, -1.735, 23.374], [-3.93, -3.338, 23.374], [-9.975, -1.201, 23.374], [-8.086, -2.804, 23.374], [-6.197, -4.407, 23.374]]}, "notes_on_the_results": {"warnings": ["The film wasn't laid on the reconstruction whose surface energy is given, but on a costlier one. On the lower one its height, its structure and any barrier could differ a good deal."], "why_null": "Values of work_of_adhesion_J_per_m2, work_to_part_J_per_m2, work_to_part_before_sides_relax_J_per_m2, work_to_part_by_PET_MAD_J_per_m2, given_back_as_sides_relax_J_per_m2 and contact_angle_degrees that aren't known to be sound are left out."}, "run_times": ["search of a film's placings with PET-MAD (120 atoms): 380 s on 16 vCPUs (AMD EPYC).", "r²SCAN+rVV10 relaxation of a slab (120 atoms): 1,675 s on 60 vCPUs (AMD EPYC).", "r²SCAN+rVV10 relaxation of a slab, 7 runs (56 to 64 atoms): 110 to 1,610 s each on 16 vCPUs (AMD EPYC, Intel Xeon)."]}